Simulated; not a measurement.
{"formula": "SrCa7Mn6Ti2O24", "space_group": "Amm2", "property": "relaxed structure and formation energy", "method": {"name": "r²SCAN+U (U = 1.7 eV on Mn and 1.4 eV on Ti)", "program": "dft", "known_error": "On oxides and halides with a U in our tests, it missed measured formation enthalpies by 0.03 eV per atom and volumes by 1% on average. Its competing phases and elements may have used any of our builds. Put on one zero, their energies agreed within 0.13 meV per atom in nine of ten, but about one magnetic run in fifty ended in another state."}, "notes": ["The hull is built from a list of measured and predicted phases of these elements, in the same method. Most of those were relaxed by a learned potential and then loosely by DFT, which in a few left the potential's cell as it was.", "The energies of the metals with a U, and of O₂, F₂ and Cl₂, each have a shift that is fitted to measured formation enthalpies.", "A label such as Ca1 counts that element's sites, in the structure's order.", "The formation energy is relative to fcc Sr (ferromagnetic in r²SCAN, unlike the real metal; the moments lower that metal by about 8 meV per Sr atom), fcc Ca, Mn's fitted energy, Ti's fitted energy and O₂'s fitted energy.", "In our tests on oxides, the gap in r²SCAN with a U missed measured ones by 0.5 eV on average, and was about as often too wide as too narrow.", "r²SCAN+U can choose the wrong magnetic order, or give one to a crystal that really has none."], "caution": "Some of these results are doubtful; see the notes after them.", "values": {"formation_energy_eV_per_atom": -2.758, "energy_above_hull_meV_per_atom": 23, "band_gap_eV": 1.17, "density_g_per_cm3": 4.6, "volume_Å3_per_atom": 10.63, "magnetic_order": "antiferromagnetic", "kind_of_order_is_decided_in_this_method": true, "net_moment_μB_per_formula_unit": 0.0, "dimensions_of_bonding": 3, "is_polar": true, "nearest_neighbours_Å": {"Mn–O": 1.87, "Ti–O": 1.91, "Ca–O": 2.31, "Sr–O": 2.4}, "neighbours": {"Sr": "11 O at 2.40 to 2.83 Å [1 more O at 3.13 Å]", "Ca1, Ca2 and Ca4": "12 O at 2.33 to 3.03 Å [distorted CaO₁₂ cuboctahedron]", "Ca3": "11 O (5 at 2.31 to 2.41 and 6 at 2.76 to 2.84 Å) [1 more O at 3.10 Å]", "Ca5": "11 O at 2.31 to 2.87 Å [1 more O at 3.04 Å]", "Mn1 and Mn2": "6 O at 1.87 to 1.93 Å [MnO₆ octahedron]", "Ti": "6 O (1 at 1.91, 1 at 1.92 and 4 at 1.95 Å) [TiO₆ octahedron]", "O1": "2 Mn at 1.90 Å (164° apart), 1 Sr at 2.40 Å and 3 Ca (2 at 2.62 and 1 at 2.85 Å)", "O2 and O4": "2 Ti at 1.91 to 1.92 Å (154 to 156° apart) and 3 Ca (1 at 2.33 to 2.34 and 2 at 2.72 to 2.75 Å)", "O3 and O6": "2 Mn at 1.89 to 1.90 Å (155 to 159° apart) and 3 Ca (1 at 2.31 and 2 at 2.62 to 2.76 Å)", "O5": "2 Mn at 1.93 Å (155° apart), 2 Ca at 2.33 and 2.62 Å and 1 Sr at 2.76 Å", "O7": "2 Mn at 1.89 Å (163° apart) and 4 Ca (2 at 2.42 to 2.43 and 2 at 2.84 to 2.87 Å)", "O8": "1 Mn at 1.87 Å, 1 Ti at 1.95 Å (Mn–O–Ti 160°) and 4 Ca (2 at 2.41 to 2.42 and 2 at 2.93 to 2.97 Å)", "O9": "1 Mn at 1.88 Å, 1 Ti at 1.95 Å (Mn–O–Ti 162°), 3 Ca (1 at 2.42, 1 at 2.87 and 1 at 2.94 Å) and 1 Sr at 2.52 Å", "O10": "2 Mn at 1.91 and 1.92 Å (165° apart), 3 Ca (2 at 2.43 and 1 at 2.85 Å) and 1 Sr at 2.83 Å"}, "shortest_distances_of_other_pairs_Å": {"Ca–Mn": 3.19, "Ca–Ti": 3.25, "Sr–Mn": 3.26, "Sr–Ti": 3.3, "Ca–Ca": 3.64, "Mn–Mn": 3.72, "Ti–Ti": 3.72, "Sr–Ca": 3.74, "Mn–Ti": 3.76}, "lowest_mixture_of_other_formulas": [{"formula": "Ca2Mn3O8", "space_group": "C2/m", "share_of_atoms": 0.46, "formation_energy_eV_per_atom": -2.432, "structure_is_from": "the Materials Project"}, {"formula": "Ca2MnO4", "space_group": "I4_1/acd", "share_of_atoms": 0.248, "formation_energy_eV_per_atom": -2.784, "structure_is_from": "the Materials Project"}, {"formula": "CaTiO3", "space_group": "Pnma", "share_of_atoms": 0.167, "formation_energy_eV_per_atom": -3.455, "structure_is_from": "the Materials Project"}, {"formula": "Sr3MnTi2O9", "space_group": "P-3m1", "share_of_atoms": 0.125, "formation_energy_eV_per_atom": -3.16, "structure_is_from": "Alexandria"}], "energy_above_that_mixture_meV_per_atom": 23}, "structure": {"cell": {"a": 7.475, "b": 10.617, "c": 10.713}, "sites": [["Sr", "2a", 0, 0, 0.0004], ["Ca", "2a", 0, 0, 0.4903], ["Ca", "2b", 0.5, 0, 0.0041], ["Ca", "2b", 0.5, 0, 0.4977], ["Ca", "4d", 0, 0.2449, 0.2527], ["Ca", "4e", 0.5, 0.2474, 0.243], ["Mn", "4c", 0.2514, 0, 0.2491], ["Mn", "8f", 0.2514, 0.249, 0.4971], ["Ti", "4c", 0.2509, 0, 0.7465], ["O", "2a", 0, 0, 0.224], ["O", "2a", 0, 0, 0.7085], ["O", "2b", 0.5, 0, 0.282], ["O", "2b", 0.5, 0, 0.7866], ["O", "4d", 0, 0.2424, 0.5358], ["O", "4e", 0.5, 0.2574, 0.4588], ["O", "8f", 0.2148, 0.124, 0.3735], ["O", "8f", 0.296, 0.1269, 0.6188], ["O", "8f", 0.2112, 0.1305, 0.871], ["O", "8f", 0.2859, 0.1244, 0.123]], "relaxed_in": "r²SCAN+U (U = 1.7 eV on Mn and 1.4 eV on Ti)", "before_relaxation": {"source": "a calculated one from the Materials Project", "space_group": "Amm2", "cell": {"a": 7.696, "b": 10.827, "c": 10.832}, "sites": [["Sr", "2a", 0, 0, 0], ["Ca", "2a", 0, 0, 0.4938], ["Ca", "2b", 0.5, 0, 0.0006], ["Ca", "2b", 0.5, 0, 0.4938], ["Ca", "4d", 0, 0.2467, 0.2473], ["Ca", "4e", 0.5, 0.2466, 0.2472], ["Mn", "4c", 0.2506, 0, 0.2477], ["Mn", "8f", 0.2506, 0.2495, 0.4971], ["Ti", "4c", 0.2508, 0, 0.7463], ["O", "2a", 0, 0, 0.25], ["O", "2a", 0, 0, 0.7455], ["O", "2b", 0.5, 0, 0.2476], ["O", "2b", 0.5, 0, 0.7467], ["O", "4d", 0, 0.2471, 0.4973], ["O", "4e", 0.5, 0.2498, 0.4972], ["O", "8f", 0.2503, 0.1248, 0.3723], ["O", "8f", 0.2504, 0.1267, 0.6201], ["O", "8f", 0.2521, 0.1279, 0.8731], ["O", "8f", 0.2527, 0.1263, 0.1237]]}}, "notes_on_the_results": {"notes": ["DFT reaches this structure both by itself and after a learned potential has taken the relaxation's first steps. No distortion of lower symmetry was looked for, except any that an order of spins or orbitals brings, so the crystal may be unstable against one.", "The crystal's relaxation moved far from the starting structure.", "Through its 11 O, Sr shares faces with 6 Ca and 6 Mn, edges with 2 Ti, and corners with 11 Ca. Through its 11 to 12 O, each Ca shares faces with 0 to 2 Sr, 4 to 6 Ca, 4 to 6 Mn and 0 to 2 Ti, edges with 0 to 2 Ca, 0 to 2 Mn and 0 to 2 Ti, and corners with 0 to 4 Sr and 6 to 12 Ca. Through its 6 O, Mn1 shares faces with 1 Sr and 7 Ca, and corners with 6 Mn (Mn–O–Mn 159 to 165°). Through its 6 O, Mn2 shares faces with 1 Sr and 6 Ca, an edge with 1 Ca, and corners with 4 Mn (Mn–O–Mn 155 to 165°) and 2 Ti. Through its 6 O, Ti shares faces with 6 Ca, edges with 1 Sr and 1 Ca, and corners with 4 Mn and 2 Ti (Ti–O–Ti 154 to 156°).", "No other structure of this formula was found to lie lower.", "Occupations of the d shells' natural orbitals, out of 1 for each spin, with U = 1.7 eV on Mn and 1.4 eV on Ti: Mn1, majority 0.99 × 3, 0.46 × 2 and minority 0.31 × 2, 0.16 × 3; Mn2, majority 0.99 × 3, 0.47, 0.46 and minority 0.33, 0.31, 0.15 × 2, 0.14; Ti, 0.30, 0.28, 0.19 × 2, 0.18 in both spins.", "Whether the band gap is direct is left open, since the calculated cell is nearly 4 copies of a smaller one, whose bands it folds together."]}, "run_times": {"relaxation_and_ground_state": ["The learned potential PET-OMat, first guess at the structure, which DFT may not use (40 atoms): 13 s on 4 vCPUs (AMD EPYC).", "r²SCAN+U single point, 51 runs (spin-polarised): from 21 s (40 atoms, 3×3×3 k-mesh) to 2.8 min (40 atoms, 128 k-points) on 16 vCPUs, summing to 63 min.", "r²SCAN+U single point (40 atoms, 48 k-points, light settings): 89 s on 4 vCPUs (Intel Xeon).", "r²SCAN+U search for the lowest filling of the orbitals, 2 runs (40 atoms, 8 k-points, spin-polarised, light settings): 2.8 to 3.9 min each on 4 vCPUs (Intel Xeon).", "r²SCAN+U relaxation, 4 runs (40 atoms, spin-polarised): from 76 s (48 k-points, 6 steps) to 2.0 min (3×3×3 k-mesh, 5 steps) on 16 vCPUs (Intel Xeon), summing to 6.5 min.", "r²SCAN+U single point with band energies, 2 runs (40 atoms, 96 k-points, spin-polarised): 2.1 min (bands at 10 k-points) and 4.0 min (bands at 44 k-points) on 16 vCPUs (Intel Xeon).", "Together these used 21 vCPU-hours."]}}